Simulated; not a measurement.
{"formula": "Ca2MnTaO6", "space_group": "P-1", "property": "electric field gradients and quadrupole couplings", "method": {"name": "r²SCAN+U (U = 1.7 eV on Mn)", "program": "dft", "known_error": "In our tests on 74 crystals, none a known magnet or with a U, 83 quadrupole couplings lay typically 10% from the measured ones, but small ones can be far off, and in four salts with nearly degenerate d orbitals Fe's Mössbauer splittings were mostly 1.6 to 3 times too large."}, "notes": ["The gradients are for atoms at rest. Vzz is the tensor's principal value of largest size. A coupling is the size of eQVzz/h, for the isotope's tabulated quadrupole moment Q (Stone, IAEA, INDC(NDS)-0833, 2021). A site's number counts its element's sites in the structure's order.", "Spin–orbit coupling is left out, which can move the gradients at and beside Ta. In our tests it moved some heavy elements' by next to nothing, and Bi's in Bi₂Se₃ by over half.", "The gradients are those of the magnetic state, whose order, uneven filling of the orbitals or slight distortion can give a site a gradient or an asymmetry that the structure's symmetry forbids. Where it makes a site's atoms differ, the largest is given. An NQR line leaves out the hyperfine field of that order, which would split it.", "The remaining notes are on the crystal's structure and ground state.", "In our tests on oxides, the gap in r²SCAN with a U missed measured ones by 0.5 eV on average, and was about as often too wide as too narrow.", "r²SCAN+U can choose the wrong magnetic order, or give one to a crystal that really has none."], "caution": "Some of these results are doubtful; see the notes after them.", "values": {"sites": {"Ca": {"Vzz_1e21_V_per_m2": -2.61, "asymmetry": 0.54, "isotope": "43Ca", "quadrupole_coupling_size_MHz": 2.58, "highest_NQR_line_MHz": 0.536}, "Mn": {"Vzz_1e21_V_per_m2": -3.91, "asymmetry": 0.15, "Vzz_axis": "at 87° to its shortest bond (to O)", "isotope": "55Mn", "quadrupole_coupling_size_MHz": 31.2, "highest_NQR_line_MHz": 9.32}, "Ta": {"Vzz_1e21_V_per_m2": -16.1, "asymmetry": 0.47, "isotope": "181Ta", "quadrupole_coupling_size_MHz": 1236, "highest_NQR_line_MHz": 259}, "O1": {"Vzz_1e21_V_per_m2": 4.54, "asymmetry": 0.3, "isotope": "17O", "quadrupole_coupling_size_MHz": 2.81, "highest_NQR_line_MHz": 0.828}, "O2": {"Vzz_1e21_V_per_m2": 4.4, "asymmetry": 0.25, "isotope": "17O", "quadrupole_coupling_size_MHz": 2.72, "highest_NQR_line_MHz": 0.807}, "O3": {"Vzz_1e21_V_per_m2": -1.09, "asymmetry": 0.82, "isotope": "17O", "quadrupole_coupling_size_MHz": 0.673, "highest_NQR_line_MHz": 0.183}}}, "structure": {"cell": {"a": 5.353, "b": 5.389, "c": 5.55, "alpha": 118.53, "beta": 118.52, "gamma": 90.16}, "sites": [["Ca", "2i", 0.2661, 0.7628, 0.5287], ["Mn", "1a", 0, 0, 0], ["Ta", "1e", 0.5, 0.5, 0], ["O", "2i", 0.1503, 0.2376, 0.8934], ["O", "2i", 0.2997, 0.8091, 0.0065], ["O", "2i", 0.3189, 0.3214, 0.5299]], "relaxed_in": "r²SCAN+U (U = 1.7 eV on Mn)", "starting_structure": "a calculated one from the Alexandria database"}, "ground_state": {"method": "r²SCAN+U", "program": "dft", "energy_above_hull_meV_per_atom": 21, "magnetic_order": "antiferromagnetic"}, "notes_on_the_results": {"notes": ["By Löwdin's projections, Mn's d orbitals hold 5.01 electrons, and dxy + dx²−y² − (dxz + dyz)/2 − dz² is −0.43, with z along the axis of Vzz. These counts move charge from anions to cations, so they compare only between sites with like neighbours, and to about 0.03 electron. A positive imbalance makes Vzz more positive, but uneven p orbitals, which aren't counted, often outweigh it.", "Where the asymmetry is near 1, Vzz's sign and axis say little.", "The remaining notes are on the crystal's structure and ground state.", "The crystal lies 21 meV per atom above another structure of this formula, one built by analogy with a form of Ca₂CrTaO₆, in space group P-1 too but with its atoms arranged differently.", "Another structure of this formula, one from the Materials Project in space group P2_1/m, lies 7 meV per atom below the crystal.", "In rougher runs, whose k-points may differ, another magnetic order lies only 0.2 meV per Mn above the one that is given, and has a gap in r²SCAN+U that is about 0.7 eV narrower.", "The electrons with a U may settle in several states, and this is the lowest that a search found in this cell."]}, "run_times": {"this_property": ["r²SCAN+U single point with electric field gradients (20 atoms, 196 k-points, spin-polarised): 43 s on 16 vCPUs (AMD EPYC).", "r²SCAN+U single point (20 atoms, 196 k-points, spin-polarised): 58 s on 16 vCPUs (AMD EPYC).", "Together these used 27 vCPU-minutes."]}}